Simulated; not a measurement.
{"property": "XPS core-level shifts at a defect", "host": "bulk hexagonal BN", "formula": "BN", "space_group": "P6_3/mmc", "defect": "O on a site of N next to a vacancy of B", "symbol": "O_N–v_B(-2)", "charge": -2, "series": ["Core-level shifts of O in bulk hexagonal BN", "Core-level shifts of the host's atoms around a guest on a site of N next to a vacancy of B in bulk hexagonal BN"], "method": "Every value is calculated by DFT, and not measured, in the plane-wave PAW program VASP 6.6.1. The cell has 168 sites, on the measured lattice (Wyckoff, Crystal Structures, volume 1, 1963), with one mean-value k-point, a cutoff of 410 eV and the PAW files B_GW, N and O. The start is the lowest state of this charge in an earlier search of many sites, shapes and spins, in r²SCAN and HSE06. Its relaxation is in the meta-GGA r²SCAN, as a closed shell. That state's bonds, charges and core levels are used to choose at most three atoms, within 5.5 Å of the defect. On that structure, r²SCAN, the screened hybrid HSE06 and the GGA PBEsol give each one's binding energy as the difference of two total energies (ΔSCF), without and with a whole core hole. Its electron leaves the cell, the valence electrons relax, and the atoms and the other core electrons are held. The hole has no spin, and there is no spin–orbit coupling. Such an energy holds a constant of the PAW file, so only its shift is given, from a reference in the same supercell. Our own code aligns each cell with the perfect one by its far atoms' core levels, and takes out the potential of a charged defect's images, as Kumagai and Oba's point charges (Phys. Rev. B 89, 195205) in the crystal's calculated static permittivity. Bader charges are from critic2, with the smooth valence density summed in the whole density's basins, so they can differ from all-electron ones. The warm-ups start from neutral atoms' density, which in a charged cell draws a harmless warning from VASP's mixer (BRMIX).", "definitions": "A positive shift is to a higher binding energy. It's that between two peaks of one sample, with one Fermi level, in the limit of few defects. A defect that moves the Fermi level also moves all the peaks together, which isn't counted. A charged defect's own potential is counted, with no screening by free carriers or by a nearby defect of the other sign. The initial-state part is from the Kohn–Sham core level in the ground state, and the screening part is the rest, which is negative where the electrons screen the hole better than at the reference. The final state is the one that an SCF with a closed shell reached, and there are no satellites, widths or intensities. Few atoms lie beside a dilute defect, so a shift doesn't show that its peak could be seen. A small v is a vacancy.", "lab_check": "This method missed its lab check, whose mark was a mean miss of 25%. On 36 shifts of a host's atom with one or two known bonds changed, r²SCAN's mean miss was 0.63 eV, or 56% of the measured shifts' mean size (59% in HSE06 and 52% in PBEsol). Of the 34 that were measured at 0.3 eV or more, it gave 33 the right sign and 1 almost no shift, but it gave the smaller shift of Si–H in silicon the wrong sign. All are lines of O, C, Si, Ge or As, so no metal's line was checked, and none was measured at a lone defect in a bulk crystal. They are of the same bond at a surface, at an interface or in a film, where its strain, screening and charge differ. Our shift was too large in 13 of the 14 where our defect was charged (mostly O–H), and too small in 15 of the 22 where it was neutral. On 6 shifts between two forms of a guest, mostly in heavily doped or implanted samples, r²SCAN's mean miss was 2.55 eV (89%), with every sign right. Most of that miss is from two shifts in SiO₂ between forms of opposite charge, which it made about 2.5 times too large.", "known_error": "In our tests in r²SCAN, a cell about twice as large moved 35 shifts at 16 charged defects by a mean 0.02 eV (1.5% of their mean size) and at most 0.08, and 12 shifts at 6 neutral ones by a mean 0.04 eV (6%) and at most 0.15, at a deep defect in silicon. A cutoff of 600 eV with harder PAW files for the light elements moved 20 shifts by a mean 0.01 eV (0.7%). Like atoms' core levels in the perfect cells differ by up to 0.04 eV, and mostly by under 0.01, so a shift of under 0.1 eV means little. Searching 61 defects again, with three times the random moves, found a lower state at 7 of their 183 stable charges (4%).", "notes": ["In our test on one pair of gas molecules, the frozen core of this PAW file for B made the B 1s shift 7% larger than all-electron ΔSCF's in PySCF."], "lines": [{"line": "O 1s", "atom": "O1", "which": "the defect's own O", "neighbours_in_r²SCAN": "2 B at 1.37 Å", "Bader_charge_in_r²SCAN_e": -1.59, "against": "the line of O_N(+1) in the same crystal", "shift_eV": {"r²SCAN": -5.4, "HSE06": -5.49, "PBEsol": -5.29}, "agreement_between_methods": "The three methods agree on the sign. They span 0.20 eV, or 4% of their mean size.", "parts_in_r²SCAN_eV": {"initial_state": -5.6, "screening": 0.2}, "alignment_and_images_included_in_r²SCAN_eV": -2.1, "reference_sites_in_r²SCAN": [{"neighbours": "3 B at 1.49 Å", "Bader_charge_e": -1.62}]}, {"line": "B 1s", "atom": "B3", "which": "the B whose bonds the defect changes most, or one of several such, which is on or near a site of its own, 1.4 Å from the nearest part of the defect", "neighbours_in_r²SCAN": "1 O at 1.37 Å and 2 N at 1.45 Å", "Bader_charge_in_r²SCAN_e": 2.27, "against": "the line of B in the perfect crystal", "shift_eV": {"r²SCAN": -0.58, "HSE06": -0.58, "PBEsol": -0.62}, "agreement_between_methods": "The three methods agree on the sign. They span 0.04 eV, or 7% of their mean size.", "parts_in_r²SCAN_eV": {"initial_state": -0.76, "screening": 0.18}, "alignment_and_images_included_in_r²SCAN_eV": -1.38, "reference_sites_in_r²SCAN": [{"neighbours": "3 N at 1.45 Å", "Bader_charge_e": 2.22}]}, {"line": "N 1s", "atom": "N4", "which": "of the N at and around the defect, the one with the largest initial-state shift, which is on or near a site of its own, 1.8 Å from the nearest part of the defect", "neighbours_in_r²SCAN": "3 B at 1.43 to 1.65 Å", "Bader_charge_in_r²SCAN_e": -2.18, "against": "the line of N in the perfect crystal", "shift_eV": {"r²SCAN": -3.14, "HSE06": -3.16, "PBEsol": -3.02}, "agreement_between_methods": "The three methods agree on the sign. They span 0.14 eV, or 5% of their mean size.", "parts_in_r²SCAN_eV": {"initial_state": -2.98, "screening": -0.16}, "alignment_and_images_included_in_r²SCAN_eV": -1.38, "reference_sites_in_r²SCAN": [{"neighbours": "3 B at 1.45 Å", "Bader_charge_e": -2.22}]}], "structure_in_r²SCAN": {"shape": "One O lies on a 3-fold site of N, with 2 B at 1.37 Å. A 3-fold site of B is empty, 1.56 Å from the O. Of the host's other atoms, these have drawn together: N–B from 3.33 to 1.65 Å and B–N from 3.33 to 1.65 Å.", "largest_force_eV_per_Å": 0.03, "triplet_above_the_closed_shell_at_this_structure_and_k_point_eV": 3.97, "nearest_and_most_shifted_atoms": {"columns": "atom, x, y and z (Å from the defect's middle), Bader charge (e), and initial-state shift (eV; B 1s, N 1s and O 1s) from its own site in the perfect crystal, or for one of the defect's own atoms from its reference", "rows": ["O1 -0.677 -0.387 0.008 -1.59 -5.60", "B2 -1.823 0.366 0.077 +2.27 -0.76", "B3 -0.599 -1.755 -0.083 +2.27 -0.76", "N4 2.091 -0.408 -0.861 -2.18 -2.98", "N5 0.689 2.025 0.851 -2.18 -2.95", "N6 -3.095 -0.338 0.013 -2.23 -1.17", "N7 -1.843 -2.506 -0.037 -2.23 -1.17", "N8 0.671 -2.453 -0.179 -2.21 -1.30", "N9 -1.793 1.816 0.168 -2.21 -1.28", "B10 3.159 0.361 -0.284 +2.22 -1.47", "B11 1.959 -1.739 -0.354 +2.22 -1.44", "B12 1.888 2.565 0.269 +2.22 -1.45", "B13 -0.531 2.576 0.345 +2.22 -1.41", "B14 -3.093 -1.783 -0.014 +2.21 -1.07", "N15 3.130 1.813 -0.009 -2.21 -1.53", "B16 1.942 -0.330 -2.501 +2.24 -1.47", "N17 0.686 0.367 2.931 -2.20 -2.11", "N18 0.667 0.402 -2.949 -2.20 -2.11", "N19 1.932 -1.796 -3.015 -2.20 -1.98", "N20 3.203 0.404 -3.016 -2.20 -1.98", "N21 1.957 2.562 3.003 -2.20 -1.96", "N22 -0.587 2.561 3.011 -2.20 -1.99"]}, "references": {"O_N(+1)": "One O lies on a 3-fold site of N, with 3 B at 1.49 Å."}, "primitive_cell_Å": ["2.5040 0.0000 0.0000", "-1.2520 2.1685 0.0000", "0.0000 0.0000 6.6610"], "supercell_matrix": [[-2, 3, -1], [-2, 3, 1], [5, 3, -1]], "nearest_image_Å": 12.8}, "run_times": ["r²SCAN relaxation in VASP, with core levels and a triplet's single point, 2 runs (167 to 168 atoms): 354 to 372 s each on 16 vCPUs (AMD EPYC).", "r²SCAN relaxation of the perfect cell in VASP, with core levels (168 atoms): 107 s on 16 vCPUs (AMD EPYC).", "r²SCAN single point in VASP, and its Bader charges in critic2, 3 runs (167 to 168 atoms): 130 to 213 s each on 16 vCPUs (AMD EPYC).", "r²SCAN single points without a core hole and with each, in VASP, from a semilocal warm-up, 4 runs (167 to 168 atoms): 296 to 631 s each on 16 vCPUs (AMD EPYC, Intel Xeon).", "HSE06 single point without a core hole, in VASP, from a semilocal warm-up, 3 runs (167 to 168 atoms): 467 to 569 s each on 16 vCPUs (AMD EPYC, Intel Xeon).", "HSE06 single point with a core hole, in VASP, from a semilocal warm-up, 6 runs (167 to 168 atoms): 344 to 746 s each on 16 vCPUs (AMD EPYC, Intel Xeon).", "PBEsol single points without a core hole and with each, in VASP, from a semilocal warm-up, 4 runs (167 to 168 atoms): 116 to 177 s each on 16 vCPUs (AMD EPYC).", "PBEsol single point without a core hole, in VASP, from a semilocal warm-up (168 atoms): 57 s on 16 vCPUs (AMD EPYC)."]}